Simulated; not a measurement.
{"formula": "K3Nb3O6(BO3)2", "space_group": "P31m", "property": "orbital make-up of the electronic states", "method": {"name": "r²SCAN, with Löwdin's projections of the states", "program": "our DFT code", "known_error": "In our tests on 61 crystals, our DFT code and VASP agreed within 0.05 eV on a centre and 1 point on a share nine times in ten, but another choice of orbitals often changes a share by 10 to 60% of itself, and typically moves a centre by 0.1 eV, or by 0.3 for an early metal's d and 0.7 for a metal's p."}, "notes": ["Our DFT code projects the states on free atoms' orbitals, made orthogonal by Löwdin's method, and our own script averages over energy, so counts and shares are approximate.", "A shell's centre is the mean energy of the middle 80% of its filled states, over all its element's atoms, and its marks are the means around their 10% and 90% points. Its count includes its share of the bonds, so a formally empty shell has one too.", "What a shell has below the lowest energy that is counted, as in the 2s bands of N, O and F, is left out, so its count can be short.", "Energies are from the valence-band top, and states are counted down to −12 eV, or −17 for K 3p. A shell may have gaps between its marks, so its centre is a mean and needn't be a level. Weight in a distant band can pull a mark far out, and the centre too.", "The shares of the highest filled and the lowest empty state are means over any states that are degenerate with them. Those within 0.3 eV can differ, since a flatter band nearby can outweigh that state.", "The rest of the states lies in shells that aren't named, such as most elements' outer s, or in no orbital, as between the atoms. Most metals' empty p shells aren't projected on, so their neighbours' counts and shares take in part of that weight.", "The remaining notes are on the crystal's structure and ground state.", "The gap in r²SCAN is typically 20 to 30% too narrow, by our tests."], "structure": {"cell": {"a": 8.802, "c": 3.954}, "sites": [["K", "3c", 0.4039, 0, 0], ["Nb", "3c", 0.7538, 0, 0.4809], ["B", "2b", "1/3", "2/3", 0.5172], ["O", "3c", 0.1796, 0, 0.5126], ["O", "3c", 0.7379, 0, 0.0157], ["O", "6d", 0.1879, 0.6847, 0.5177]], "relaxed_in": "r²SCAN", "starting_structure": "a calculated one from the Materials Project"}, "values": {"filled_shells": {"K 3p": {"electrons_per_atom": 6.0, "centre_eV": -11.39, "lower_mark_eV": -11.5, "upper_mark_eV": -11.3}, "Nb 4d": {"electrons_per_atom": 2.5, "centre_eV": -3.6, "lower_mark_eV": -5.9, "upper_mark_eV": -1.8}, "B 2p": {"electrons_per_atom": 1.1, "centre_eV": -4.33, "lower_mark_eV": -5.7, "upper_mark_eV": -2.3}, "O 2p": {"electrons_per_atom": 4.9, "centre_eV": -2.34, "lower_mark_eV": -5.5, "upper_mark_eV": -0.4}}, "shares_within_0.3_eV_of_the_valence_band_top_percent": {"O 2p": 97, "Nb 4d": 1, "the rest": 1}, "shares_within_0.3_eV_of_the_conduction_band_bottom_percent": {"Nb 4d": 84, "O 2p": 10, "B 2p": 4, "the rest": 2}, "shares_of_the_highest_filled_state_percent": {"O 2p": 98, "Nb 4d": 1, "the rest": 1}, "shares_of_the_lowest_empty_state_percent": {"Nb 4d": 87, "O 2p": 7, "B 2p": 5, "the rest": 1}}, "ground_state": {"method": "r²SCAN", "program": "our DFT code", "energy_above_hull_meV_per_atom": 0, "magnetic_order": "none"}, "notes_on_the_results": {"notes": ["The highest energy at which K 3p holds most of the states is −11.26 eV, and the next band begins 4.35 eV above that."]}, "run_times": {"this_property": ["Our DFT code, r²SCAN single point with density of states (20 atoms, 112 k-points, 896-point k-mesh for the density of states): 36 s on 16 vCPUs (AMD EPYC)."]}}